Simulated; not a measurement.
{"formula": "MgIr4Sn6", "space_group": "I-42m", "property": "plasma frequency and Fermi velocity", "method": {"name": "r²SCAN", "program": "The DFT code and BoltzTraP2 26.3.1", "known_error": "In our tests on 28 metals, its plasma frequencies missed the measured ones by 13% in the median and were mostly too high, most of all in the magnets Fe and FeSn, at 1.7 and 2.6 times the measured."}, "notes": ["BoltzTraP2 interpolated the bands from 102 irreducible k-points. The sums over the Fermi surface are at 300 K, without spin–orbit coupling. The plasma frequency is Drude's, unscreened. All electrons are taken to have one mean free path λ, which isn't calculated. Correlations that make electrons heavier are left out."], "values": {"plasma_frequency_eV": 3.04, "rms_fermi_velocity_1e5_m_per_s": 6.56, "resistivity_times_mean_free_path_1e-16_ohm_m2": 36.9, "lowest_plasma_frequency_eV": 1.85, "highest_plasma_frequency_eV": 3.49, "resistivity_times_mean_free_path_along_best_axis_1e-16_ohm_m2": 28.7, "resistivity_times_mean_free_path_along_worst_axis_1e-16_ohm_m2": 86.2}, "structure": {"cell": {"a": 6.912, "c": 9.723}, "sites": [["Mg", "2a", 0, 0, 0], ["Ir", "8i", 0.1888, 0.1888, 0.4233], ["Sn", "4c", 0, 0.5, 0], ["Sn", "8i", 0.1597, 0.1597, 0.7055]], "relaxed_in": "r²SCAN", "starting_structure": "a calculated one from the Alexandria database"}, "ground_state": {"method": "r²SCAN", "program": "dft", "energy_above_hull_meV_per_atom": 23, "magnetic_order": "none"}, "notes_on_the_results": {"notes": ["The plasma frequency is 3.49 eV in the ab plane and 1.85 along c, with a root mean square of 3.04. On their own k-mesh, these sums have 0.17 states per eV and atom at the Fermi level.", "The resistivity times λ is 28.7 × 10⁻¹⁶ Ω m² in the ab plane and 86.2 along c, with a harmonic mean of 36.9."]}, "run_times": {"this_property": ["r²SCAN single point with band energies (11 atoms, 192 k-points, bands at 40 k-points): 29 s on 4 vCPUs (AMD EPYC).", "r²SCAN single point with band energies, 2 runs (11 atoms, 192 k-points): 18 s (bands at 102 k-points) and 38 s (bands at 320 k-points) on 16 vCPUs (AMD EPYC).", "BoltzTraP2, band interpolation and Boltzmann transport, 2 runs (11 atoms, 4 bands): 5 s (102 irreducible k-points) and 6 s (40 irreducible k-points) on 4 vCPUs (AMD EPYC).", "Together these used 18 vCPU-minutes."]}}